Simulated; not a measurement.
{"formula": "Sc2ZrAlN", "space_group": "P4/mmm", "property": "relaxed structure and formation energy", "method": {"name": "r²SCAN", "program": "dft", "known_error": "On compounds other than oxides and halides in our tests, it missed measured formation enthalpies by 0.06 eV per atom and volumes by 1.6% on average. Its competing phases and elements may have used any of our builds. Put on one zero, their energies agreed within 0.13 meV per atom in nine of ten, but about one magnetic run in fifty ended in another state."}, "notes": ["A learned potential took the relaxation's first steps, and DFT finished it. No distortion of lower symmetry was looked for, except any that an order of spins or orbitals brings, so the crystal may be unstable against one.", "The hull is built from a list of measured and predicted phases of these elements, in the same method. Most of those were relaxed by a learned potential and then loosely by DFT, which in a few left the potential's cell as it was.", "In our tests the cohesive energies of 22 transition metals missed by 0.4 eV per atom on average, and a compound carries its elements' errors in proportion.", "The states at the Fermi level are averaged over about 0.1 eV.", "The formation energy is relative to hcp Sc (ferromagnetic in r²SCAN, unlike the real metal; the moments lower that metal by about 40 meV per Sc atom), ω-Zr (lower in r²SCAN than its usual form), fcc Al and N₂ molecules.", "Our list of phases has no other structure of this formula, so none was compared."], "structure": {"cell": {"a": 4.384, "c": 4.469}, "sites": [["Sc", "2e", 0, 0.5, 0.5], ["Zr", "1a", 0, 0, 0], ["Al", "1c", 0.5, 0.5, 0], ["N", "1b", 0, 0, 0.5]], "relaxed_in": "r²SCAN", "before_relaxation": {"source": "a calculated one from the Alexandria database", "space_group": "P4/mmm", "cell": {"a": 4.396, "c": 4.499}, "sites": [["Sc", "2e", 0, 0.5, 0.5], ["Zr", "1a", 0, 0, 0], ["Al", "1c", 0.5, 0.5, 0], ["N", "1b", 0, 0, 0.5]]}}, "values": {"formation_energy_eV_per_atom": -1.127, "energy_above_hull_meV_per_atom": 36, "cohesive_energy_eV_per_atom": 5.55, "band_gap_eV": 0.0, "states_at_fermi_level_per_eV_per_atom": 0.49, "unenhanced_sommerfeld_coefficient_mJ_per_K2_per_mol_of_atoms": 1.15, "density_g_per_cm3": 4.29, "volume_Å3_per_atom": 17.18, "magnetic_order": "none", "dimensions_of_bonding": 3, "is_polar": false, "nearest_neighbours_Å": {"Sc–N": 2.19, "Zr–N": 2.23, "Zr–Al": 3.1}, "neighbours": {"Sc": "2 N at 2.19 Å (180° apart), 4 Sc at 3.10 Å, 4 Zr at 3.13 Å and 4 Al at 3.13 Å", "Zr": "2 N at 2.23 Å (180° apart), 4 Al at 3.10 Å and 8 Sc at 3.13 Å", "Al": "4 Zr at 3.10 Å and 8 Sc at 3.13 Å [cuboctahedron]", "N": "4 Sc at 2.19 Å and 2 Zr at 2.23 Å [NSc₄Zr₂ octahedron]"}, "lowest_mixture_of_other_formulas": [{"formula": "Sc3AlN", "space_group": "Pm-3m", "share_of_atoms": 0.667, "formation_energy_eV_per_atom": -1.197, "structure_is_by_analogy": true}, {"formula": "Zr3AlN", "space_group": "Cmcm", "share_of_atoms": 0.333, "formation_energy_eV_per_atom": -1.095, "structure_is_from": "the Materials Project"}], "energy_above_that_mixture_meV_per_atom": 36}, "notes_on_the_results": {"notes": ["No lower state came from starting with parallel or opposed spins."]}, "run_times": {"relaxation_and_ground_state": ["The learned potential PET-MAD, first guess at the structure, which DFT may not use (5 atoms): 13 s on 4 vCPUs (AMD EPYC).", "r²SCAN single point, 14 runs: from 5 s (5 atoms, 360 k-points, light settings) to 15 s (10 atoms, 192 k-points, spin-polarised, light settings) on 4 vCPUs (AMD EPYC), summing to 2.0 min.", "r²SCAN relaxation (5 atoms, 432 k-points, 4 steps): 7 s on 4 vCPUs (AMD EPYC).", "r²SCAN single point with band energies (5 atoms, 500 k-points, bands at 249 k-points): 11 s on 4 vCPUs (AMD EPYC).", "Together these used 10 vCPU-minutes."]}}